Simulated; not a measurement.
{"formula": "Cs3SbTe4", "space_group": "I-43m", "property": "electric field gradients and quadrupole couplings", "method": {"name": "r²SCAN+rVV10", "program": "dft", "known_error": "In our tests on 74 crystals, 83 quadrupole couplings of various elements lay typically 10% from the measured ones, and within 25% four times in five, though small ones can be far off."}, "notes": ["The gradients are for atoms at rest. Vzz is the tensor's principal value of largest size. A coupling is the size of eQVzz/h, for the isotope's tabulated quadrupole moment Q (Stone, IAEA, INDC(NDS)-0833, 2021).", "Spin–orbit coupling is left out, which can move the gradients at and beside Sb and Te. In our tests it moved some heavy elements' by next to nothing, and Bi's in Bi₂Se₃ by over half.", "The remaining notes are on the crystal's structure and ground state.", "Without spin–orbit coupling, a narrow gap in r²SCAN+rVV10 of a compound of Sb, Te, Hg or Tl can be too wide as well as too narrow.", "With spin–orbit coupling a gap in r²SCAN+rVV10 is usually too narrow, so it needn't be nearer the real one than the gap without."], "values": {"sites": {"Cs": {"Vzz_1e21_V_per_m2": -9.81, "asymmetry": 0.0, "Vzz_axis": "along ⟨100⟩", "isotope": "133Cs", "quadrupole_coupling_size_MHz": 0.813, "highest_NQR_line_MHz": 0.174}, "Sb": {"Vzz_1e21_V_per_m2": 0.0}, "Te": {"Vzz_1e21_V_per_m2": 78.1, "asymmetry": 0.0}}}, "structure": {"cell": {"a": 9.061}, "sites": [["Cs", "6b", 0, 0.5, 0.5], ["Sb", "2a", 0, 0, 0], ["Te", "8c", 0.1752, 0.1752, 0.1752]], "relaxed_in": "r²SCAN+rVV10", "starting_structure": "a calculated one from the Alexandria database"}, "ground_state": {"method": "r²SCAN+rVV10", "program": "dft", "energy_above_hull_meV_per_atom": 37, "magnetic_order": "none"}, "notes_on_the_results": {"notes": ["Among the atoms of Cs, Vzz lies along 3 different directions."]}, "run_times": {"this_property": ["r²SCAN+rVV10 single point with electric field gradients (8 atoms, 5×5×5 k-mesh): 20 s on 4 vCPUs (Intel Xeon)."]}}